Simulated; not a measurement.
{"property": "XPS core-level shifts at a defect", "host": "zinc-blende ZnSe", "formula": "ZnSe", "space_group": "F-43m", "defect": "Al on a site of Zn next to N on a site of Se", "symbol": "Al_Zn–N_Se(0)", "charge": 0, "series": ["Core-level shifts of Al in zinc-blende ZnSe", "Core-level shifts of N in zinc-blende ZnSe", "Core-level shifts of the host's atoms around a guest on a site of Zn next to N on a site of Se in zinc-blende ZnSe"], "method": "Every value is calculated by DFT, and not measured, in the plane-wave PAW program VASP 6.6.1. The cell has 216 sites, on a lattice from r²SCAN in our DFT code, with one mean-value k-point, a cutoff of 410 eV, a finer grid for the density than usual and the PAW files Al_GW, N, Se_GW and Zn. The start is the lowest state of this charge in an earlier search of many sites, shapes and spins, in r²SCAN and HSE06. Its relaxation is in the meta-GGA r²SCAN, as a closed shell. That state's bonds, charges and core levels are used to choose at most three atoms, within 5.5 Å of the defect. On that structure, r²SCAN, the screened hybrid HSE06 and the GGA PBEsol give each one's binding energy as the difference of two total energies (ΔSCF), without and with a whole core hole. Its electron leaves the cell, the valence electrons relax, and the atoms and the other core electrons are held. The hole has no spin, and there is no spin–orbit coupling. Such an energy holds a constant of the PAW file, so only its shift is given, from a reference in the same supercell. Our own code aligns each cell with the perfect one by its far atoms' core levels, and takes out the potential of a charged defect's images, as Kumagai and Oba's point charges (Phys. Rev. B 89, 195205) in the crystal's calculated static permittivity. Bader charges are from critic2, with the smooth valence density summed in the whole density's basins, so they can differ from all-electron ones. The warm-ups start from neutral atoms' density, which in a charged cell draws a harmless warning from VASP's mixer (BRMIX).", "definitions": "A positive shift is to a higher binding energy. It's that between two peaks of one sample, with one Fermi level, in the limit of few defects. A defect that moves the Fermi level also moves all the peaks together, which isn't counted. A charged defect's own potential is counted, with no screening by free carriers or by a nearby defect of the other sign. The initial-state part is from the Kohn–Sham core level in the ground state, and the screening part is the rest, which is negative where the electrons screen the hole better than at the reference. The final state is the one that an SCF with a closed shell reached, and there are no satellites, widths or intensities. Few atoms lie beside a dilute defect, so a shift doesn't show that its peak could be seen. A small v is a vacancy.", "lab_check": "This method missed its lab check, whose mark was a mean miss of 25%. On 36 shifts of a host's atom with one or two known bonds changed, r²SCAN's mean miss was 0.63 eV, or 56% of the measured shifts' mean size (59% in HSE06 and 52% in PBEsol). Of the 34 that were measured at 0.3 eV or more, it gave 33 the right sign and 1 almost no shift, but it gave the smaller shift of Si–H in silicon the wrong sign. All are lines of O, C, Si, Ge or As, so no metal's line was checked, and none was measured at a lone defect in a bulk crystal. They are of the same bond at a surface, at an interface or in a film, where its strain, screening and charge differ. Our shift was too large in 13 of the 14 where our defect was charged (mostly O–H), and too small in 15 of the 22 where it was neutral. On 6 shifts between two forms of a guest, mostly in heavily doped or implanted samples, r²SCAN's mean miss was 2.55 eV (89%), with every sign right. Most of that miss is from two shifts in SiO₂ between forms of opposite charge, which it made about 2.5 times too large.", "known_error": "In our tests in r²SCAN, a cell about twice as large moved 35 shifts at 16 charged defects by a mean 0.02 eV (1.5% of their mean size) and at most 0.08, and 12 shifts at 6 neutral ones by a mean 0.04 eV (6%) and at most 0.15, at a deep defect in silicon. A cutoff of 600 eV with harder PAW files for the light elements moved 20 shifts by a mean 0.01 eV (0.7%). Like atoms' core levels in the perfect cells differ by up to 0.04 eV, and mostly by under 0.01, so a shift of under 0.1 eV means little. Searching 61 defects again, with three times the random moves, found a lower state at 7 of their 183 stable charges (4%).", "notes": ["In our tests on a few gas molecules, the frozen core of this PAW file for Al put two Al 2p shifts a mean 0.15 eV (12%) off all-electron ΔSCF's in PySCF."], "lines": [{"line": "Al 2p", "atom": "Al1", "which": "the defect's own Al", "neighbours_in_r²SCAN": "1 N at 1.85 Å and 3 Se at 2.48 Å", "Bader_charge_in_r²SCAN_e": 2.23, "against": "the line of Al_Zn(+1) in the same crystal", "shift_eV": {"r²SCAN": -0.62, "HSE06": -0.63, "PBEsol": -0.56}, "agreement_between_methods": "The three methods agree on the sign. They span 0.07 eV, or 12% of their mean size.", "parts_in_r²SCAN_eV": {"initial_state": -0.77, "screening": 0.15}, "alignment_and_images_included_in_r²SCAN_eV": -0.27, "reference_sites_in_r²SCAN": [{"neighbours": "4 Se at 2.41 Å", "Bader_charge_e": 2.16}]}, {"line": "N 1s", "atom": "N2", "which": "the defect's own N", "neighbours_in_r²SCAN": "1 Al at 1.85 Å and 3 Zn at 2.02 Å", "Bader_charge_in_r²SCAN_e": -1.76, "against": "the line of N_Se(-1) in the same crystal", "shift_eV": {"r²SCAN": 0.75, "HSE06": 0.81, "PBEsol": 0.65}, "agreement_between_methods": "The three methods agree on the sign. They span 0.16 eV, or 22% of their mean size.", "parts_in_r²SCAN_eV": {"initial_state": 0.61, "screening": 0.14}, "alignment_and_images_included_in_r²SCAN_eV": 0.26, "reference_sites_in_r²SCAN": [{"neighbours": "4 Zn at 1.96 Å", "Bader_charge_e": -1.44}]}, {"line": "Zn 2p", "atom": "Zn5", "which": "the Zn whose bonds the defect changes most, or one of several such, which is on or near a site of its own, 2.0 Å from the nearest part of the defect", "neighbours_in_r²SCAN": "1 N at 2.02 Å and 3 Se at 2.53 to 2.55 Å", "Bader_charge_in_r²SCAN_e": 0.92, "against": "the line of Zn in the perfect crystal", "shift_eV": {"r²SCAN": -0.12, "HSE06": -0.12, "PBEsol": -0.12}, "agreement_between_methods": "The three methods agree on the sign. They span 0.00 eV, or 0% of their mean size.", "parts_in_r²SCAN_eV": {"initial_state": -0.23, "screening": 0.11}, "alignment_and_images_included_in_r²SCAN_eV": -0.01, "reference_sites_in_r²SCAN": [{"neighbours": "4 Se at 2.45 Å", "Bader_charge_e": 0.81}]}], "structure_in_r²SCAN": {"shape": "One Al lies 0.44 Å from a 4-fold site of Zn, with 1 N at 1.85 Å and 3 Se at 2.48 Å. One N lies on a 4-fold site of Se, with 1 Al at 1.85 Å and 3 Zn at 2.02 Å. Those two atoms are 1.85 Å apart.", "largest_force_eV_per_Å": 0.03, "triplet_above_the_closed_shell_at_this_structure_and_k_point_eV": 2.36, "nearest_and_most_shifted_atoms": {"columns": "atom, x, y and z (Å from the defect's middle), Bader charge (e), and initial-state shift (eV; Al 2p, N 1s, Se 3d and Zn 2p) from its own site in the perfect crystal, or for one of the defect's own atoms from its reference", "rows": ["Al1 -0.533 -0.533 -0.534 +2.23 -0.77", "N2 0.533 0.534 0.534 -1.76 +0.61", "Zn3 1.744 1.746 -0.535 +0.92 -0.23", "Zn4 1.746 -0.536 1.745 +0.92 -0.23", "Zn5 -0.536 1.745 1.747 +0.92 -0.23", "Se6 -2.093 -2.093 0.604 -1.04 +0.24", "Se7 0.605 -2.093 -2.093 -1.04 +0.25", "Se8 -2.093 0.605 -2.093 -1.04 +0.25", "Se9 0.656 -2.120 3.395 -0.82 -0.08", "Se10 -2.121 0.656 3.395 -0.82 -0.07", "Se11 3.395 -2.120 0.656 -0.82 -0.07", "Se12 -2.121 3.395 0.656 -0.82 -0.08", "Se13 3.395 0.656 -2.120 -0.82 -0.08", "Se14 0.655 3.395 -2.121 -0.82 -0.08", "Se15 3.358 0.600 3.359 -0.82 -0.11", "Se16 3.358 3.358 0.601 -0.82 -0.11", "Zn17 -0.792 -3.569 -3.569 +0.82 +0.14", "Zn18 -3.570 -0.792 -3.570 +0.82 +0.14"]}, "references": {"Al_Zn(+1)": "One Al lies on a 4-fold site of Zn, with 4 Se at 2.41 Å.", "N_Se(-1)": "One N lies on a 4-fold site of Se, with 4 Zn at 1.96 Å."}, "primitive_cell_Å": ["2.8333 -2.8333 0.0000", "-2.8333 0.0000 -2.8333", "2.8333 2.8333 0.0000"], "supercell_matrix": [[-3, 0, 3], [-3, 0, -3], [-3, -6, -3]], "nearest_image_Å": 17}, "run_times": ["r²SCAN relaxation in VASP, with core levels and a triplet's single point, 3 runs (216 atoms): 2,137 to 4,846 s each on 16 vCPUs (AMD EPYC, Intel Xeon).", "r²SCAN relaxation of the perfect cell in VASP, with core levels (216 atoms): 1,062 s on 16 vCPUs (Intel Xeon).", "r²SCAN single point in VASP, and its Bader charges in critic2, 4 runs (216 atoms): 980 to 1,537 s each on 16 vCPUs (AMD EPYC, Intel Xeon).", "r²SCAN single points without a core hole and with each, in VASP, from a semilocal warm-up, 5 runs (216 atoms): 1,565 to 3,995 s each on 16 vCPUs (AMD EPYC, Intel Xeon).", "HSE06 single point without a core hole, in VASP, from a semilocal warm-up, 4 runs (216 atoms): 6,530 to 9,013 s each on 16 vCPUs (AMD EPYC, Intel Xeon).", "HSE06 single point with a core hole, in VASP, from a semilocal warm-up, 7 runs (216 atoms): 5,053 to 7,713 s each on 16 vCPUs (AMD EPYC, Intel Xeon).", "PBEsol single points without a core hole and with each, in VASP, from a semilocal warm-up, 5 runs (216 atoms): 915 to 2,477 s each on 16 vCPUs (AMD EPYC, Intel Xeon).", "PBEsol single point without a core hole, in VASP, from a semilocal warm-up (216 atoms): 581 s on 16 vCPUs (Intel Xeon)."]}